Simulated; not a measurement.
{"formula": "Ag2SeO3", "space_group": "P2_1/c", "property": "lattice thermal conductivity", "of": {"temperature_K": 600}, "method": {"name": "the phonons' Boltzmann equation with three-phonon, four-phonon and isotope scattering, and wave-like tunnelling between branches, on forces from r²SCAN", "program": "The DFT code, phono3py 4.13 and FourPhonon 1.3, with our own scripts for the force constants", "known_error": "In our tests near 300 K, some in PBEsol, crystals that were too anharmonic for this method or had imaginary modes came out at 0.3 to 4 times the measured value."}, "notes": ["The crystal is taken as perfectly ordered, and any mixing of its elements on one kind of site, as in a solid solution, would usually lower the conductivity, and greatly if their masses differ widely.", "An element's sites are numbered in the order in which the structure lists them.", "Wavevectors q are in the reciprocal axes of the conventional cell.", "The remaining notes are on the crystal's structure and ground state.", "r²SCAN puts Cu's and Ag's filled d levels too high, so such a compound's gap is typically 0.8 to 1.5 eV too narrow, and can close."], "caution": "Some of these results are doubtful; see the notes after them.", "structure": {"cell": {"a": 4.821, "b": 10.358, "c": 6.986, "beta": 89.7}, "sites": [["Ag", "4e", 0.2293, 0.0848, 0.1271], ["Ag", "4e", 0.2217, 0.7492, 0.0965], ["Se", "4e", 0.2515, 0.0924, 0.6578], ["O", "4e", 0.1034, 0.6064, 0.8557], ["O", "4e", 0.2739, 0.5347, 0.313], ["O", "4e", 0.3124, 0.2186, 0.812]], "relaxed_in": "r²SCAN", "starting_structure": "a calculated one from the Materials Project"}, "values": {"conductivity_W_per_m_K": null}, "ground_state": {"method": "r²SCAN", "program": "dft", "energy_above_hull_meV_per_atom": 0, "magnetic_order": "none"}, "notes_on_the_results": {"notes": ["The conductivity isn't settled, since at 600 K the calculated widths of its phonons are on average 43.4% of their frequencies, counting none as over 100%, and we trust this perturbation theory only up to 8%. Without four-phonon scattering, whose calculated rates are unsure once they are so high, the mean width would be 20.6%. The fitted force constants give no imaginary phonon.", "The solution itself came to 0.60 W/(m K), as a mean over directions. That and the figures below may be far off, and count as no values. In our tests, crystals that were too anharmonic mostly came out at 0.4 to 0.9 times their measured conductivities, but CuI at 4 times. The force constants were fitted to the forces in 70 randomly displaced supercells, with Born charges found by perturbation theory with r²SCAN.", "By direction, the solution came to 0.62 W/(m K) along a, 0.68 along b and 0.50 along c, and its principal values are 0.42, 0.68 and 0.71. The lowest lies 32° from the normal to a and b.", "The heat capacity is 2.70 MJ/(m³ K). In displacements as large as classical thermal motion's, the cubic forces are 27% of the harmonic ones. The strongest bonds set that figure, which says little of a loosely held atom. Over all the modes, most of which carry little heat, the phonons' widths are on average 43.4% of their frequencies, and would be 20.6% without four-phonon scattering. Four-phonon collisions make 50% of the scattering of those that carry the heat.", "Half of the heat is carried by phonons below 55 cm⁻¹, and nine tenths below 670, in a spectrum that reaches 763 and whose widest gap runs from 444 to 643. Half is carried by free paths of over 0.18 nm, in modes that hold 4.7% of the heat capacity. Half is carried by phonons that are faster than 1.0 km/s, and half by those that live longer than 0.20 ps. These medians follow whichever modes still carry the heat, so more scattering can raise them.", "By frequency, in steps of 100 cm⁻¹ from zero, the shares of the heat are 59, 13, 7, 5, 3, 0 and 9%, with 4% above 700. By branch, counted from the lowest at each wavevector, the first 6 carry 18, 16, 5, 3, 1 and 1%, and the other 66 together 56%.", "These are the 8 modes with the largest shares of the heat on this mesh of 315 wavevectors, each with its number of equivalent wavevectors, its frequency, speed and lifetime, and their joint share: branch 2 at q = (1/9, 0, 0), ×2, 9 cm⁻¹, 1.3 km/s, 3.9 ps, 1.7%; branch 1 at q = (1/9, 1/5, 0), ×4, 11 cm⁻¹, 1.1 km/s, 3.4 ps, 1.7%; branch 1 at q = (1/9, 0, 0), ×2, 9 cm⁻¹, 1.2 km/s, 4.0 ps, 1.7%; branch 1 at q = (0, 1/5, 1/7), ×4, 10 cm⁻¹, 1.0 km/s, 3.6 ps, 1.6%; branch 2 at q = (0, 1/5, 1/7), ×4, 11 cm⁻¹, 1.2 km/s, 2.7 ps, 1.5%; branch 2 at q = (0, 1/5, 0), ×2, 9 cm⁻¹, 1.4 km/s, 3.6 ps, 1.5%; branch 2 at q = (0, 0, 1/7), ×2, 10 cm⁻¹, 1.3 km/s, 3.4 ps, 1.4%; branch 1 at q = (0, 0, 1/7), ×2, 8 cm⁻¹, 1.1 km/s, 4.4 ps, 1.3%. The modes nearest Γ also stand for the longer waves that the mesh misses, so their shares, and those of the lowest frequencies, depend on the mesh. The four-phonon rates are sampled at random, so the lifetime and share of a mode that is scattered mostly that way can be far off.", "It would be 12% higher without four-phonon scattering, the same with one isotope of each element, and the same by relaxation times, which treat every collision as resisting the flow. Tunnelling between modes gives 91% of it, or 0.55 W/(m K), which is left out of the shares of the heat above. In grains of 100 nm, whose walls scatter every phonon, it is 0.60 W/(m K), or 100% as much. That includes 0.55 W/(m K) of tunnelling, which was calculated again with the walls' scattering added to the modes' widths. Of the heat in those grains, tunnelling aside, half is carried below 57 cm⁻¹ and nine tenths below 671, and the lowest three branches carry 38%. With tunnelling, the conductivity within such a grain is 0.62 W/(m K) along a, 0.68 along b and 0.50 along c. Tunnelling isn't calculated again for the mean values without four-phonon scattering and with one isotope of each element, but is held at 0.55 W/(m K).", "By the fitted force constants, the lowest optical mode at Γ is 26 cm⁻¹, with 65% of its kinetic energy on Ag (38% on Ag2 and 28% on Ag1), 18% on O (12% on O3) and 16% on Se; and the lowest mode of the waves that double the cell, at q = (0, 1/2, 0), is 16 cm⁻¹, with 67% of its kinetic energy on Ag (37% on Ag1 and 30% on Ag2), 19% on Se and 13% on O. Under 40 cm⁻¹ the fit can be off by tens of cm⁻¹, and can hide a weak instability. A mode can be low because its atoms are heavy, so these shares needn't show which atom is held most loosely.", "At 600 K its phonons are strongly damped. Heat then also shifts their frequencies, which is left out, and can change the value by a third or more.", "A separate calculation of its harmonic spectrum, by frozen waves, found no imaginary mode at its own wavevectors."]}, "run_times": {"this_property": ["Drawing of randomly displaced supercells: 2 s on 4 vCPUs (Intel Xeon).", "r²SCAN single point, 64 runs: from 8 s (72 atoms, 4 k-points) to 42 s (120 atoms, 6 k-points) on 16 vCPUs (AMD EPYC), summing to 19 min.", "r²SCAN single point, 10 runs: from 24 s (72 atoms, 3 k-points) to 34 s (120 atoms, 1 k-point) on 4 vCPUs (AMD EPYC), summing to 5.0 min.", "r²SCAN DFPT permittivity and Born charges with their ground state (24 atoms, 48 k-points, further k-points of its own for the field's response): 40 s on 16 vCPUs (AMD EPYC).", "phono3py and FourPhonon, phonon Boltzmann transport with three-phonon scattering and randomly sampled four-phonon processes, after a fit of force constants to given forces (24 atoms, 315 three-phonon q-points): 7.1 min on 16 vCPUs (AMD EPYC).", "Together these used 7.5 vCPU-hours."]}}